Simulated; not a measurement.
{"formula": "NbCr4Ga", "space_group": "F-43m", "property": "band gap", "method": {"name": "HSE06, without phonons or spin–orbit coupling", "program": "dft", "known_error": "In our tests HSE06 closed several narrow gaps, of up to 0.3 eV, and an optical one of 0.75 eV. A zero can also be false where the real crystal has a lower symmetry."}, "structure": {"cell": {"a": 6.796}, "sites": [["Nb", "4a", 0, 0, 0], ["Cr", "16e", 0.6237, 0.6237, 0.6237], ["Ga", "4c", 0.25, 0.25, 0.25]], "relaxed_in": "r²SCAN", "starting_structure": "a calculated one from the Alexandria database"}, "values": {"band_gap_eV": 0.0}, "ground_state": {"method": "r²SCAN", "program": "dft", "energy_above_hull_meV_per_atom": 307, "band_gap_eV": 0.0, "magnetic_order": "none"}, "run_times": {"this_property": ["HSE06 single point with band energies (6 atoms, 6×6×6 k-mesh, bands at 2 k-points): 26 s on 16 vCPUs (Intel Xeon)."]}}